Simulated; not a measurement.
{"formula": "C14H26Cl8Cu2N4O2", "space_group": "P-1", "property": "orbital make-up of the electronic states", "method": {"name": "r²SCAN+rVV10, with Löwdin's projections of the states", "program": "our DFT code", "known_error": "In our tests on 61 crystals, our DFT code and VASP agreed within 0.05 eV on a centre and 1 point on a share nine times in ten, but another choice of orbitals often changes a share by 10 to 60% of itself, and typically moves a centre by 0.1 eV, or by 0.3 for an early metal's d and 0.7 for a metal's p."}, "notes": ["Our DFT code projects the states on free atoms' orbitals, made orthogonal by Löwdin's method, and our own script averages over energy, so counts and shares are approximate.", "A shell's centre is the mean energy of the middle 80% of its filled states, over all its element's atoms, and its marks are the means around their 10% and 90% points. Its count includes its share of the bonds, so a formally empty shell has one too.", "Energies are from the valence-band top, and states are counted down to −12 eV. A shell may have gaps between its marks, so its centre is a mean and needn't be a level. Weight in a distant band can pull a mark far out, and the centre too.", "The shares of the highest filled and the lowest empty state are means over any states that are degenerate with them. Those within 0.3 eV can differ, since a flatter band nearby can outweigh that state.", "The rest of the states lies in shells that aren't named, such as most elements' outer s, or in no orbital, as between the atoms. Most metals' empty p shells aren't projected on, so their neighbours' counts and shares take in part of that weight.", "The remaining notes are on the crystal's structure and ground state.", "r²SCAN binds monovalent Cu in oxides too weakly against divalent Cu and the metal, by about 0.1 eV for each Cu atom in our test against measurement. So it makes Cu₂O unstable against CuO and Cu, though the real one is stable. r²SCAN binds monovalent Cu in halides too weakly against divalent Cu and the metal, by 0.3 to 0.5 eV for each Cu atom in our tests against measurement. So it makes the real CuCl, CuBr and CuI unstable, and halides with less Cu too stable.", "Without a U, the gap in r²SCAN+rVV10 of a compound with moments on an open d shell can be several times too narrow.", "r²SCAN+rVV10 can choose the wrong magnetic order, or give one to a crystal that really has none."], "caution": "Some of these results are doubtful; see the notes after them.", "values": {"filled_shells": {"N 2p": {"electrons_per_atom": 3.3, "centre_eV": -7.47, "lower_mark_eV": -10.6, "upper_mark_eV": -3.7}, "H 1s": {"electrons_per_atom": 0.6, "centre_eV": -6.55, "lower_mark_eV": -10.1, "upper_mark_eV": -3.8}, "Cu 3d": {"electrons_per_atom": 9.3, "centre_eV": -1.97, "lower_mark_eV": -3.6, "upper_mark_eV": -0.3}, "C 2p": {"electrons_per_atom": 2.7, "centre_eV": -5.6, "lower_mark_eV": -9.4, "upper_mark_eV": -2.2}, "O 2p": {"electrons_per_atom": 5.0, "centre_eV": -5.37, "lower_mark_eV": -8.3, "upper_mark_eV": -2.0}, "Cl 3p": {"electrons_per_atom": 5.6, "centre_eV": -1.68, "lower_mark_eV": -3.3, "upper_mark_eV": -0.6}}, "shares_within_0.3_eV_of_the_valence_band_top_percent": {"Cl 3p": 49, "Cu 3d": 46, "O 2p": 2, "C 2p": 1, "the rest": 2}, "shares_within_0.3_eV_of_the_conduction_band_bottom_percent": {"Cu 3d": 58, "Cl 3p": 31, "O 2p": 7, "C 2p": 1, "the rest": 3}, "shares_of_the_highest_filled_state_percent": {"Cl 3p": 49, "Cu 3d": 48, "C 2p": 1, "O 2p": 1, "the rest": 1}, "shares_of_the_lowest_empty_state_percent": {"Cu 3d": 59, "Cl 3p": 30, "O 2p": 7, "H 1s": 1, "C 2p": 1, "the rest": 4}}, "structure": {"cell": {"a": 6.233, "b": 9.046, "c": 11.51, "alpha": 72.93, "beta": 88.43, "gamma": 79.61}, "sites": [["N", "2i", 0.1243, 0.2914, 0.0304], ["N", "2i", 0.2546, 0.8566, 0.5734], ["H", "2i", 0.0069, 0.0087, 0.6311], ["H", "2i", 0.0757, 0.6774, 0.5807], ["H", "2i", 0.0877, 0.8426, 1.003], ["H", "2i", 0.1473, 0.4403, 0.2605], ["H", "2i", 0.1697, 0.0998, 0.5127], ["H", "2i", 0.145, 0.7348, 0.319], ["H", "2i", 0.2069, 0.2872, 0.9522], ["H", "2i", 0.2868, 0.8471, 0.8116], ["H", "2i", 0.2845, 0.5914, 0.4167], ["H", "2i", 0.3204, 0.8446, 0.4927], ["H", "2i", 0.3295, 0.4291, 0.0663], ["H", "2i", 0.3349, 0.6146, 0.6546], ["H", "2i", 0.3808, 0.8782, 0.6205], ["Cu", "2i", 0.4512, 0.2443, 0.7041], ["C", "2i", 0.0444, 0.7842, 0.94], ["C", "2i", 0.0832, 0.0015, 0.5462], ["C", "2i", 0.0834, 0.7044, 0.7587], ["C", "2i", 0.0885, 0.3773, 0.2049], ["C", "2i", 0.1528, 0.7829, 0.8344], ["C", "2i", 0.1867, 0.7045, 0.6399], ["C", "2i", 0.1918, 0.3722, 0.0987], ["O", "2i", 0.2711, 0.7058, 0.3762], ["Cl", "2i", 0.1371, 0.1823, 0.791], ["Cl", "2i", 0.2915, 0.3591, 0.5019], ["Cl", "2i", 0.4091, 0.0209, 0.299], ["Cl", "2i", 0.4835, 0.6375, 0.1514]], "relaxed_in": "r²SCAN+rVV10", "starting_structure": "a measured one from the Crystallography Open Database"}, "ground_state": {"method": "r²SCAN+rVV10", "program": "our DFT code", "energy_above_hull_meV_per_atom": 141, "magnetic_order": "antiferromagnetic", "kind_of_order_is_decided_in_this_method": false}, "notes_on_the_results": {"notes": ["What a shell has below the lowest energy that is counted, as in the 2s bands of N, O and F, is left out, so its count can be short. That limit may run through a band here, so the marks and centres of N 2p and H 1s may depend on it.", "The remaining notes are on the crystal's structure and ground state.", "Its volume ends 5% smaller than in the measured structure from which it began. The calculation leaves out thermal and zero-point expansion.", "The magnetic order is undecided, since the lowest states are too close to rank with confidence.", "The gap depends on the order: in r²SCAN+rVV10 and on the same k-points, another state, with a net moment of 1.0 μB per formula unit, has a gap that is 0.06 eV narrower."]}, "run_times": {"this_property": ["Our DFT code, r²SCAN+rVV10 single point with density of states (56 atoms, 36 k-points, 315-point k-mesh for the density of states, spin-polarised): 22 min on 16 vCPUs (Intel Xeon)."]}}